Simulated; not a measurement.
{"formula": "Ti5Al2C3", "space_group": "R-3m", "property": "dilute substitutional solute", "of": {"solute": "Co"}, "method": {"name": "r²SCAN supercell, relaxed in a fixed cell and corrected for its strain", "program": "dft", "known_error": "In pure non-magnetic metals, plain r²SCAN missed 22 measured heats of solution by 0.13 eV on average and up to 0.5, 32 changes of volume by 0.6 Å³ and up to 3.8, with transition metals' the worst, and 18 bindings with a vacancy by 0.07 eV and up to 0.2, and all three heats at saturation were 0.3 to 0.7 eV too high; no compound was checked."}, "notes": ["One atom of Co took the place of one of Al or C or Ti in a supercell of 90 atoms that repeats every 9.2 Å, and the atoms were relaxed in the fixed cell. Each of six unlike sites was calculated.", "An element's sites are numbered in the order in which the structure lists them."], "caution": "Some of these results are doubtful; see the notes after them.", "structure": {"cell": {"a": 3.064, "c": 48.534}, "sites": [["Ti", "3a", 0, 0, 0], ["Ti", "6c", 0, 0, 0.1903], ["Ti", "6c", 0, 0, 0.2845], ["Al", "6c", 0, 0, 0.0961], ["C", "3b", 0, 0, 0.5], ["C", "6c", 0, 0, 0.36]], "relaxed_in": "r²SCAN", "starting_structure": "a calculated one from the Materials Project"}, "values": {"replaces": "Al", "heat_of_solution_from_its_element_eV": 1.1, "chemical_potential_of_the_replaced_atom_for_that_heat_from_its_element_eV": -0.78, "heat_of_solution_at_saturation_eV": 1.79, "change_of_volume_Å3_per_solute_atom": -3.0, "solute_moment_μB": 1.9}, "ground_state": {"method": "r²SCAN", "program": "dft", "energy_above_hull_meV_per_atom": 0, "magnetic_order": "none"}, "notes_on_the_results": {"notes": ["Its heat of solution on Al is 1.10 eV, counted from ferromagnetic fcc Co (space group Fm-3m, lower in r²SCAN than its usual form). That is for the growth of the host that favours the solute most, with a chemical potential, counted from the element at 0 K, of −0.78 eV for Al, in equilibrium with solid Ti₃AlC₂ from the Materials Project and solid Ti₃C₂ from Alexandria. The heat would be 1.30 eV on C2, 1.92 eV on Ti2, 1.94 eV on Ti3, 3.14 eV on C1 and 3.86 eV on Ti1, in the growth that favours each. So those differences needn't be site preferences. The Co prefers the site of Al to that of C2 by 0.20 eV where the host is grown poorest in Al or C or Ti. At saturation the heat on Al is 1.79 eV, with chemical potentials, counted from the elements at 0 K, of −0.69 eV for Co and −0.78 eV for Al, in equilibrium with solid Ti₂AlC from the Materials Project, solid Ti₃AlC₂ from the Materials Project, solid Co₂TiAl from the Materials Project and solid Ti₃C₂ from Alexandria. That heat depends on how stable solid Ti₃C₂ really is, for which only a predicted structure was used. The higher the heat at saturation, the less dissolves. r²SCAN puts the magnetic metal Co too low in energy beside many of its compounds, so a heat that is counted from it may be some tenths of an eV too high, above all where the solute loses its moment.", "With the Co on Al, relaxing moves the nearest atoms: 6 Ti by 0.03 Å inwards; 6 Al by 0.06 Å inwards on average. The Co ends 0.04 Å off the site, and as nearest neighbours has 6 Ti at 2.85 to 2.89 Å and 6 Al at 2.97 to 3.07 Å. By the cell's stress and the host's bulk modulus, each atom of Co would shrink the crystal by 3.0 Å³, or 23% of a mean atom's volume. The Co has a moment of 1.92 μB. A real solute's may fluctuate or be screened, which this calculation can't show, and its size and heat depend on it. The cell has a net moment of 1.36 μB, along the solute's.", "On C2 the Co would change the volume by +4.0 Å³, ends 2.80 Å off the site, has a moment of 0.84 μB, and has 3 Al at 2.26 Å and 3 Ti at 2.45 Å. On Ti2 it would change the volume by −6.3 Å³, has a moment of 1.15 μB, and has 3 C at 2.05 Å. On Ti3 it would change the volume by −6.6 Å³, has a moment of 1.14 μB, and has 3 C at 2.02 Å. On C1 it would change the volume by +5.6 Å³, ends 0.86 Å off the site, has next to no moment, and has 3 Ti at 2.11 to 2.18 Å and 2 C at 2.25 Å.", "No site between the atoms was calculated. Each cell was relaxed again after the Co had been pushed 0.3 Å off its place, so that no symmetry could hold it. That lowered the cell's energy by 0.41 eV for the lone Co on C1, and the results above are for that form. A lower form may still have been missed. Zero-point motion and the entropy of vibrations are left out."]}, "run_times": {"this_property": ["Choice of a supercell: 3 s on 16 vCPUs (AMD EPYC).", "r²SCAN single point, 3 runs (10 atoms, 1,080 k-points): 27 to 44 s each on 4 vCPUs (AMD EPYC), summing to 1.8 min.", "r²SCAN single point, 14 runs (90 atoms): from 86 s (15 k-points, spin-polarised) to 13 min (120 k-points, spin-polarised) on 16 vCPUs, summing to 72 min.", "r²SCAN relaxation in a fixed cell, 28 runs (90 atoms, 15 k-points): from 30 s (4 steps) to 30 min (spin-polarised, 11 steps) on 16 vCPUs (AMD EPYC), summing to 1.9 h.", "Together these used 49 vCPU-hours.", "Its runs, timed or not, include those on the perfect crystal, but not any shared ones behind its elements' energies and its competing phases."]}}